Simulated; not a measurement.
{"material": "amorphous Sr₀.₆Mg₀.₄O₁ on 4H-SiC", "family": "amorphous insulators on GaN and silicon carbide", "design": {"channel": "4H-SiC", "host": "Sr", "guest": "Mg", "share": 0.4, "nitrogen": 0}, "what": "one periodic stack of amorphous Sr₀.₆Mg₀.₄O₁ and 4H-SiC(0001), with two interfaces", "formula": "Mg21Sr31C120H24O64Si120", "method": "Quenched from the melt with the learned potential PET-MAD, and partly relaxed in r²SCAN with the channel's inner planes held. The barriers use this stack's line-up, HSE06 edges for the channel, and dielectric-dependent PBE0 edges for the vibrating glass. The channel is two mirrored halves, whose backs are capped with hydrogen and face each other across a gap.", "check_against_measurements": {"summary": "Barriers for holes were compared with 18 photoemission values from three groups, mostly of simple oxides on GaN. A change of insulator within one group's values was 0.63 eV off, against 1.03 eV for predicting no change, but among the metal oxides alone it was hardly better than predicting no change. Barriers for electrons failed the same check (1.6 eV off, no better than no change), and oxynitrides, the interface's own dipole and the other properties are unchecked.", "properties": {"barrier for holes": {"bar": "missed, with an error in a change of 0.63 eV, where 0.5 was allowed and predicting no change gives 1.03", "least_change_taken_as_resolved": "0.65 eV"}}, "failed": {"barrier for electrons": "an error in a change of 1.63 eV, against a bar of 0.50 and 1.60 for predicting no change"}}, "known_limit": "Against 12 measured cases on GaN and SiC, ten of this method's conduction edges were within about 0.8 eV, as often high as low. MgO's was about 3 eV too low, and that of an oxide of Al and Ti 1.5 eV too high. So a change in the barrier for electrons between insulators was no better than predicting none.", "caveats": ["By our own rule, a cell is partly crystallised if its cations' strongest Bragg peak is over half a perfect crystal's. Glassy ones have 0.15 to 0.4 of it, and some lie between.", "The hybrid's gaps of these glasses can miss those of real films by about 2 eV either way. Silica's is 9.9 eV against a measured 8.9 (Afanas'ev and Stesmans, 2000), and MgO's barriers on GaN are 2.3 eV for holes and 0.1 for electrons, against a measured 1.2 and 2.8 (Supardan and colleagues, 2019)."], "quench_ps": 13.8, "partly_crystallised": false, "strongest_bragg_peak_of_the_cations": 0.24, "barriers_ev": {"electrons": -0.523, "holes": 2.316}, "r2scan_gap_at_one_k_point_ev": 1.266, "largest_force_left_ev_angstrom": 0.209, "structure_from_learned_potential": {"lattice_angstrom": [[9.228, 5.328, 0.0], [-9.228, 5.328, 0.0], [0.0, 0.0, 50.982]], "sites_fractional": [["Si", 0.9959, 0.4991, 0.5389], ["Si", 0.1684, 0.8334, 0.5382], ["Si", 0.0035, 0.005, 0.5383], ["Si", 0.1696, 0.335, 0.5384], ["Si", 0.3331, 0.666, 0.5383], ["Si", 0.3311, 0.1612, 0.5383], ["Si", 0.4986, 0.5016, 0.5371], ["Si", 0.6667, 0.8331, 0.5285], ["Si", 0.5087, 0.0059, 0.5374], ["Si", 0.6675, 0.3367, 0.5381], ["Si", 0.8378, 0.6761, 0.5396], ["Si", 0.8364, 0.1721, 0.5387], ["C", 0.1662, 0.6655, 0.5257], ["C", 0.3366, 0.9985, 0.5254], ["C", 0.1683, 0.168, 0.5251], ["C", 0.3339, 0.5023, 0.5249], ["C", 0.499, 0.8334, 0.5248], ["C", 0.4989, 0.3331, 0.5256], ["C", 0.6684, 0.6666, 0.5246], ["C", 0.8339, 0.003, 0.5254], ["C", 0.6723, 0.1729, 0.525], ["C", 0.8327, 0.5051, 0.5261], ["C", 0.0032, 0.8379, 0.5257], ["C", 0.0012, 0.3345, 0.5258], ["Si", 0.166, 0.6658, 0.4887], ["Si", 0.3336, 0.9998, 0.4885], ["Si", 0.1674, 0.1668, 0.4885], ["Si", 0.3325, 0.4997, 0.4883], ["Si", 0.4983, 0.833, 0.4873], ["Si", 0.4993, 0.3326, 0.4886], ["Si", 0.6672, 0.6654, 0.4873], ["Si", 0.8345, 0.0018, 0.4875], ["Si", 0.668, 0.1687, 0.4883], ["Si", 0.8335, 0.5011, 0.4889], ["Si", 0.001, 0.834, 0.4887], ["Si", 0.0001, 0.3338, 0.4887], ["C", 0.1667, 0.5, 0.4759], ["C", 0.3333, 0.8333, 0.4759], ["C", 0.1667, 1.0, 0.4759], ["C", 0.3333, 0.3333, 0.4759], ["C", 0.5, 0.6667, 0.4759], ["C", 0.5, 0.1667, 0.4759], ["C", 0.6667, 0.5, 0.4759], ["C", 0.8333, 0.8333, 0.4759], ["C", 0.6667, 1.0, 0.4759], ["C", 0.8333, 0.3333, 0.4759], ["C", 0.0, 0.6667, 0.4759], ["C", 0.0, 0.1667, 0.4759], ["Si", 0.1667, 0.5, 0.4388], ["Si", 0.3333, 0.8333, 0.4388], ["Si", 0.1667, 1.0, 0.4388], ["Si", 0.3333, 0.3333, 0.4388], ["Si", 0.5, 0.6667, 0.4388], ["Si", 0.5, 0.1667, 0.4388], ["Si", 0.6667, 0.5, 0.4388], ["Si", 0.8333, 0.8333, 0.4388], ["Si", 0.6667, 1.0, 0.4388], ["Si", 0.8333, 0.3333, 0.4388], ["Si", 0.0, 0.6667, 0.4388], ["Si", 0.0, 0.1667, 0.4388], ["C", 0.1667, 0.6667, 0.4264], ["C", 0.3333, 0.0, 0.4264], ["C", 0.1667, 0.1667, 0.4264], ["C", 0.3333, 0.5, 0.4264], ["C", 0.5, 0.8333, 0.4264], ["C", 0.5, 0.3333, 0.4264], ["C", 0.6667, 0.6667, 0.4264], ["C", 0.8333, 0.0, 0.4264], ["C", 0.6667, 0.1667, 0.4264], ["C", 0.8333, 0.5, 0.4264], ["C", 0.0, 0.8333, 0.4264], ["C", 0.0, 0.3333, 0.4264], ["Si", 0.1667, 0.6667, 0.3894], ["Si", 0.3333, 0.0, 0.3894], ["Si", 0.1667, 0.1667, 0.3894], ["Si", 0.3333, 0.5, 0.3894], ["Si", 0.5, 0.8333, 0.3894], ["Si", 0.5, 0.3333, 0.3894], ["Si", 0.6667, 0.6667, 0.3894], ["Si", 0.8333, 0.0, 0.3894], ["Si", 0.6667, 0.1667, 0.3894], ["Si", 0.8333, 0.5, 0.3894], ["Si", 0.0, 0.8333, 0.3894], ["Si", 0.0, 0.3333, 0.3894], ["C", 1.0, 0.5, 0.3771], ["C", 0.1667, 0.8333, 0.3771], ["C", 0.0, 0.0, 0.3771], ["C", 0.1667, 0.3333, 0.3771], ["C", 0.3333, 0.6667, 0.3771], ["C", 0.3333, 0.1667, 0.3771], ["C", 0.5, 0.5, 0.3771], ["C", 0.6667, 0.8333, 0.3771], ["C", 0.5, 1.0, 0.3771], ["C", 0.6667, 0.3333, 0.3771], ["C", 0.8333, 0.6667, 0.3771], ["C", 0.8333, 0.1667, 0.3771], ["Si", 1.0, 0.5, 0.34], ["Si", 0.1667, 0.8333, 0.34], ["Si", 0.0, 0.0, 0.34], ["Si", 0.1667, 0.3333, 0.34], ["Si", 0.3333, 0.6667, 0.34], ["Si", 0.3333, 0.1667, 0.34], ["Si", 0.5, 0.5, 0.34], ["Si", 0.6667, 0.8333, 0.34], ["Si", 0.5, 1.0, 0.34], ["Si", 0.6667, 0.3333, 0.34], ["Si", 0.8333, 0.6667, 0.34], ["Si", 0.8333, 0.1667, 0.34], ["C", 0.1667, 0.6667, 0.3276], ["C", 0.3333, 0.0, 0.3276], ["C", 0.1667, 0.1667, 0.3276], ["C", 0.3333, 0.5, 0.3276], ["C", 0.5, 0.8333, 0.3276], ["C", 0.5, 0.3333, 0.3276], ["C", 0.6667, 0.6667, 0.3276], ["C", 0.8333, 0.0, 0.3276], ["C", 0.6667, 0.1667, 0.3276], ["C", 0.8333, 0.5, 0.3276], ["C", 0.0, 0.8333, 0.3276], ["C", 0.0, 0.3333, 0.3276], ["H", 0.1667, 0.6667, 0.3066], ["H", 0.3333, 0.0, 0.3066], ["H", 0.1667, 0.1667, 0.3066], ["H", 0.3333, 0.5, 0.3066], ["H", 0.5, 0.8333, 0.3066], ["H", 0.5, 0.3333, 0.3066], ["H", 0.6667, 0.6667, 0.3066], ["H", 0.8333, 0.0, 0.3066], ["H", 0.6667, 0.1667, 0.3066], ["H", 0.8333, 0.5, 0.3066], ["H", 0.0, 0.8333, 0.3066], ["H", 0.0, 0.3333, 0.3066], ["Si", 0.0002, 0.5038, 0.0081], ["Si", 0.1646, 0.8404, 0.9992], ["Si", 0.9983, 0.0025, 0.9988], ["Si", 0.1652, 0.3367, 0.9977], ["Si", 0.3321, 0.6653, 0.9995], ["Si", 0.3424, 0.1691, 0.9982], ["Si", 0.4997, 0.5022, 0.999], ["Si", 0.665, 0.8332, 0.9991], ["Si", 0.4939, 0.9933, 0.9985], ["Si", 0.6702, 0.3409, 0.9991], ["Si", 0.8364, 0.6757, 0.9994], ["Si", 0.8258, 0.1652, 0.9983], ["C", 0.1679, 0.6715, 0.0122], ["C", 0.333, 0.0005, 0.0122], ["C", 0.1698, 0.1705, 0.0104], ["C", 0.3316, 0.4994, 0.0118], ["C", 0.498, 0.8313, 0.0124], ["C", 0.5035, 0.338, 0.0118], ["C", 0.6668, 0.6677, 0.0122], ["C", 0.8313, 0.0025, 0.0117], ["C", 0.6621, 0.1681, 0.0111], ["C", 0.8341, 0.5058, 0.0128], ["C", 0.9996, 0.8378, 0.0127], ["C", 0.997, 0.3333, 0.0118], ["Si", 0.1681, 0.6688, 0.05], ["Si", 0.3333, 0.0006, 0.049], ["Si", 0.1679, 0.1676, 0.0482], ["Si", 0.3337, 0.4996, 0.0489], ["Si", 0.5001, 0.8331, 0.049], ["Si", 0.5002, 0.3337, 0.0489], ["Si", 0.6666, 0.6672, 0.049], ["Si", 0.8326, 0.0001, 0.0487], ["Si", 0.665, 0.1662, 0.0485], ["Si", 0.8323, 0.5009, 0.0502], ["Si", 0.9999, 0.8349, 0.0492], ["Si", 0.9995, 0.3319, 0.0497], ["C", 0.1667, 0.5, 0.0616], ["C", 0.3333, 0.8333, 0.0616], ["C", 0.1667, 1.0, 0.0616], ["C", 0.3333, 0.3333, 0.0616], ["C", 0.5, 0.6667, 0.0616], ["C", 0.5, 0.1667, 0.0616], ["C", 0.6667, 0.5, 0.0616], ["C", 0.8333, 0.8333, 0.0616], ["C", 0.6667, 1.0, 0.0616], ["C", 0.8333, 0.3333, 0.0616], ["C", 0.0, 0.6667, 0.0616], ["C", 0.0, 0.1667, 0.0616], ["Si", 0.1667, 0.5, 0.0988], ["Si", 0.3333, 0.8333, 0.0988], ["Si", 0.1667, 1.0, 0.0988], ["Si", 0.3333, 0.3333, 0.0988], ["Si", 0.5, 0.6667, 0.0988], ["Si", 0.5, 0.1667, 0.0988], ["Si", 0.6667, 0.5, 0.0988], ["Si", 0.8333, 0.8333, 0.0988], ["Si", 0.6667, 1.0, 0.0988], ["Si", 0.8333, 0.3333, 0.0988], ["Si", 0.0, 0.6667, 0.0988], ["Si", 0.0, 0.1667, 0.0988], ["C", 0.1667, 0.6667, 0.1111], ["C", 0.3333, 0.0, 0.1111], ["C", 0.1667, 0.1667, 0.1111], ["C", 0.3333, 0.5, 0.1111], ["C", 0.5, 0.8333, 0.1111], ["C", 0.5, 0.3333, 0.1111], ["C", 0.6667, 0.6667, 0.1111], ["C", 0.8333, 0.0, 0.1111], ["C", 0.6667, 0.1667, 0.1111], ["C", 0.8333, 0.5, 0.1111], ["C", 0.0, 0.8333, 0.1111], ["C", 0.0, 0.3333, 0.1111], ["Si", 0.1667, 0.6667, 0.1482], ["Si", 0.3333, 0.0, 0.1482], ["Si", 0.1667, 0.1667, 0.1482], ["Si", 0.3333, 0.5, 0.1482], ["Si", 0.5, 0.8333, 0.1482], ["Si", 0.5, 0.3333, 0.1482], ["Si", 0.6667, 0.6667, 0.1482], ["Si", 0.8333, 0.0, 0.1482], ["Si", 0.6667, 0.1667, 0.1482], ["Si", 0.8333, 0.5, 0.1482], ["Si", 0.0, 0.8333, 0.1482], ["Si", 0.0, 0.3333, 0.1482], ["C", 1.0, 0.5, 0.1604], ["C", 0.1667, 0.8333, 0.1604], ["C", 0.0, 0.0, 0.1604], ["C", 0.1667, 0.3333, 0.1604], ["C", 0.3333, 0.6667, 0.1604], ["C", 0.3333, 0.1667, 0.1604], ["C", 0.5, 0.5, 0.1604], ["C", 0.6667, 0.8333, 0.1604], ["C", 0.5, 1.0, 0.1604], ["C", 0.6667, 0.3333, 0.1604], ["C", 0.8333, 0.6667, 0.1604], ["C", 0.8333, 0.1667, 0.1604], ["Si", 1.0, 0.5, 0.1975], ["Si", 0.1667, 0.8333, 0.1975], ["Si", 0.0, 0.0, 0.1975], ["Si", 0.1667, 0.3333, 0.1975], ["Si", 0.3333, 0.6667, 0.1975], ["Si", 0.3333, 0.1667, 0.1975], ["Si", 0.5, 0.5, 0.1975], ["Si", 0.6667, 0.8333, 0.1975], ["Si", 0.5, 1.0, 0.1975], ["Si", 0.6667, 0.3333, 0.1975], ["Si", 0.8333, 0.6667, 0.1975], ["Si", 0.8333, 0.1667, 0.1975], ["C", 0.1667, 0.6667, 0.2099], ["C", 0.3333, 0.0, 0.2099], ["C", 0.1667, 0.1667, 0.2099], ["C", 0.3333, 0.5, 0.2099], ["C", 0.5, 0.8333, 0.2099], ["C", 0.5, 0.3333, 0.2099], ["C", 0.6667, 0.6667, 0.2099], ["C", 0.8333, 0.0, 0.2099], ["C", 0.6667, 0.1667, 0.2099], ["C", 0.8333, 0.5, 0.2099], ["C", 0.0, 0.8333, 0.2099], ["C", 0.0, 0.3333, 0.2099], ["H", 0.1667, 0.6667, 0.2309], ["H", 0.3333, 0.0, 0.2309], ["H", 0.1667, 0.1667, 0.2309], ["H", 0.3333, 0.5, 0.2309], ["H", 0.5, 0.8333, 0.2309], ["H", 0.5, 0.3333, 0.2309], ["H", 0.6667, 0.6667, 0.2309], ["H", 0.8333, 0.0, 0.2309], ["H", 0.6667, 0.1667, 0.2309], ["H", 0.8333, 0.5, 0.2309], ["H", 0.0, 0.8333, 0.2309], ["H", 0.0, 0.3333, 0.2309], ["Sr", 0.7259, 0.3129, 0.8167], ["O", 0.8815, 0.2092, 0.732], ["O", 0.8616, 0.7413, 0.8545], ["Sr", 0.0377, 0.8974, 0.6042], ["Mg", 0.7712, 0.308, 0.7215], ["Sr", 0.7027, 0.912, 0.59], ["O", 0.073, 0.1632, 0.7778], ["Sr", 0.3469, 0.9968, 0.8102], ["Sr", 0.4839, 0.8486, 0.8701], ["O", 0.3323, 0.15, 0.5699], ["O", 0.8882, 0.4134, 0.8509], ["O", 0.9145, 0.0769, 0.682], ["O", 0.1099, 0.9794, 0.688], ["Sr", 0.8014, 0.9613, 0.724], ["Mg", 0.0089, 0.3035, 0.7621], ["O", 0.4449, 0.2569, 0.7989], ["O", 0.2246, 0.0006, 0.7455], ["O", 0.2709, 0.0446, 0.6343], ["O", 0.9921, 0.0187, 0.5694], ["Mg", 0.6756, 0.5297, 0.9487], ["O", 0.1473, 0.3409, 0.9662], ["O", 0.3212, 0.6547, 0.9678], ["O", 0.7594, 0.7423, 0.6952], ["O", 0.3033, 0.798, 0.7803], ["Sr", 0.0197, 0.614, 0.7681], ["O", 0.5595, 0.0614, 0.8417], ["O", 0.9033, 0.3936, 0.6893], ["Mg", 0.1561, 0.6492, 0.5854], ["O", 0.5411, 0.0103, 0.5681], ["Mg", 0.0004, 0.806, 0.943], ["Sr", 0.5948, 0.3783, 0.7612], ["O", 0.0008, 0.1621, 0.8428], ["O", 0.1054, 0.3154, 0.6243], ["O", 0.0824, 0.9276, 0.8065], ["O", 0.7933, 0.5079, 0.7297], ["O", 0.6573, 0.8239, 0.9674], ["Mg", 0.9802, 0.0549, 0.8112], ["O", 0.8091, 0.2342, 0.9136], ["Sr", 0.3654, 0.6136, 0.7686], ["O", 0.7423, 0.9144, 0.8792], ["Sr", 0.7637, 0.5285, 0.6784], ["O", 0.8419, 0.6762, 0.9676], ["Sr", 0.8018, 0.1721, 0.8691], ["Mg", 0.0194, 0.1889, 0.5927], ["Mg", 0.9078, 0.8825, 0.6705], ["O", 0.8401, 0.167, 0.5712], ["O", 0.0296, 0.9636, 0.917], ["Mg", 0.9898, 0.2671, 0.6989], ["O", 0.3686, 0.1737, 0.9668], ["Sr", 0.8088, 0.9893, 0.9347], ["O", 0.5634, 0.1781, 0.7295], ["O", 0.4814, 0.3658, 0.6805], ["O", 0.3126, 0.4531, 0.8032], ["O", 0.1354, 0.4993, 0.745], ["Mg", 0.905, 0.7508, 0.8182], ["Sr", 0.1747, 0.8298, 0.6614], ["Sr", 0.4273, 0.5235, 0.7046], ["Sr", 0.9724, 0.4104, 0.9444], ["Sr", 0.5061, 0.4764, 0.8272], ["O", 0.8352, 0.7001, 0.5707], ["Sr", 0.1908, 0.1758, 0.9424], ["O", 0.1815, 0.43, 0.6875], ["O", 0.6758, 0.5767, 0.9122], ["Sr", 0.0425, 0.4712, 0.645], ["O", 0.9924, 0.9957, 0.9672], ["O", 0.6176, 0.7096, 0.7482], ["Sr", 0.5171, 0.2333, 0.6449], ["O", 0.6598, 0.331, 0.5705], ["O", 0.338, 0.6732, 0.5703], ["Sr", 0.6008, 0.1721, 0.941], ["Mg", 0.1049, 0.5427, 0.7094], ["O", 0.9013, 0.009, 0.6198], ["Sr", 0.2894, 0.7933, 0.9363], ["Mg", 0.7243, 0.8114, 0.8457], ["Mg", 0.7625, 0.6718, 0.7297], ["O", 0.9206, 0.7275, 0.6466], ["O", 0.4827, 0.9735, 0.9671], ["Mg", 0.2906, 0.2924, 0.7807], ["O", 0.8203, 0.1727, 0.9667], ["O", 0.5303, 0.6625, 0.8561], ["Mg", 0.611, 0.6921, 0.8938], ["O", 0.7851, 0.3383, 0.6266], ["O", 0.6092, 0.0342, 0.6182], ["Sr", 0.8101, 0.1325, 0.6457], ["O", 0.7942, 0.8656, 0.8094], ["O", 0.1667, 0.8251, 0.5701], ["O", 0.9859, 0.498, 0.5705], ["O", 0.3807, 0.3767, 0.7452], ["Sr", 0.3493, 0.1879, 0.7144], ["O", 0.1572, 0.8392, 0.9679], ["O", 0.6963, 0.3735, 0.9673], ["Sr", 0.8694, 0.5682, 0.8861], ["Mg", 0.4823, 0.3288, 0.5829], ["Sr", 0.3702, 0.944, 0.6019], ["Mg", 0.4892, 0.6699, 0.9494], ["Sr", 0.1761, 0.1946, 0.6561], ["O", 0.5039, 0.5103, 0.9667], ["Mg", 0.7506, 0.7523, 0.7778], ["O", 0.7639, 0.5879, 0.7948], ["O", 0.1739, 0.336, 0.5699], ["Sr", 0.3377, 0.4928, 0.6033], ["Sr", 0.005, 0.979, 0.8731], ["Sr", 0.0889, 0.4047, 0.8271], ["Sr", 0.386, 0.9205, 0.7404], ["Mg", 0.0824, 0.8683, 0.7199], ["O", 0.5035, 0.5075, 0.5686], ["O", 0.9336, 0.3778, 0.7897], ["O", 0.1973, 0.6927, 0.622], ["O", 0.1696, 0.7493, 0.7089], ["Mg", 0.7084, 0.2075, 0.5932], ["O", 0.5135, 0.4029, 0.6176], ["O", 0.9223, 0.8326, 0.7485], ["Mg", 0.0815, 0.9839, 0.7695], ["O", 0.0367, 0.6517, 0.9225], ["O", 0.4861, 0.7485, 0.9145], ["Sr", 0.7789, 0.5377, 0.6064]]}, "structure_after_r2scan": {"lattice_angstrom": [[9.228, 5.328, 0.0], [-9.228, 5.328, 0.0], [0.0, 0.0, 50.982]], "sites_fractional": [["Si", 0.9935, 0.4964, 0.5389], ["Si", 0.1672, 0.8311, 0.5383], ["Si", 0.0028, 0.0035, 0.5377], ["Si", 0.1689, 0.3346, 0.5383], ["Si", 0.3336, 0.6654, 0.5381], ["Si", 0.3292, 0.1597, 0.5385], ["Si", 0.4979, 0.5008, 0.5374], ["Si", 0.6656, 0.8319, 0.5279], ["Si", 0.5086, 0.0053, 0.5374], ["Si", 0.666, 0.3346, 0.5383], ["Si", 0.8365, 0.6747, 0.5397], ["Si", 0.8355, 0.1707, 0.5386], ["C", 0.165, 0.6636, 0.5259], ["C", 0.3356, 0.9972, 0.5258], ["C", 0.1677, 0.1675, 0.5252], ["C", 0.3337, 0.5014, 0.5251], ["C", 0.4987, 0.8331, 0.5246], ["C", 0.4979, 0.3319, 0.526], ["C", 0.6674, 0.6657, 0.5248], ["C", 0.8331, 0.0016, 0.5252], ["C", 0.6715, 0.172, 0.5251], ["C", 0.8311, 0.5035, 0.5264], ["C", 0.0026, 0.8363, 0.5258], ["C", 0.0005, 0.3335, 0.5258], ["Si", 0.1657, 0.6652, 0.4888], ["Si", 0.3335, 0.9997, 0.4887], ["Si", 0.1675, 0.1668, 0.4885], ["Si", 0.3323, 0.4994, 0.4884], ["Si", 0.4982, 0.8329, 0.4871], ["Si", 0.4989, 0.3323, 0.4888], ["Si", 0.6669, 0.6651, 0.4873], ["Si", 0.8342, 0.0015, 0.4873], ["Si", 0.6679, 0.1688, 0.4883], ["Si", 0.8332, 0.5009, 0.489], ["Si", 0.0012, 0.8336, 0.4887], ["Si", 0.9998, 0.3337, 0.4887], ["C", 0.1667, 0.5, 0.4759], ["C", 0.3333, 0.8333, 0.4759], ["C", 0.1667, 1.0, 0.4759], ["C", 0.3333, 0.3333, 0.4759], ["C", 0.5, 0.6667, 0.4759], ["C", 0.5, 0.1667, 0.4759], ["C", 0.6667, 0.5, 0.4759], ["C", 0.8333, 0.8333, 0.4759], ["C", 0.6667, 1.0, 0.4759], ["C", 0.8333, 0.3333, 0.4759], ["C", 0.0, 0.6667, 0.4759], ["C", 0.0, 0.1667, 0.4759], ["Si", 0.1667, 0.5, 0.4388], ["Si", 0.3333, 0.8333, 0.4388], ["Si", 0.1667, 1.0, 0.4388], ["Si", 0.3333, 0.3333, 0.4388], ["Si", 0.5, 0.6667, 0.4388], ["Si", 0.5, 0.1667, 0.4388], ["Si", 0.6667, 0.5, 0.4388], ["Si", 0.8333, 0.8333, 0.4388], ["Si", 0.6667, 1.0, 0.4388], ["Si", 0.8333, 0.3333, 0.4388], ["Si", 0.0, 0.6667, 0.4388], ["Si", 0.0, 0.1667, 0.4388], ["C", 0.1667, 0.6667, 0.4264], ["C", 0.3333, 0.0, 0.4264], ["C", 0.1667, 0.1667, 0.4264], ["C", 0.3333, 0.5, 0.4264], ["C", 0.5, 0.8333, 0.4264], ["C", 0.5, 0.3333, 0.4264], ["C", 0.6667, 0.6667, 0.4264], ["C", 0.8333, 0.0, 0.4264], ["C", 0.6667, 0.1667, 0.4264], ["C", 0.8333, 0.5, 0.4264], ["C", 0.0, 0.8333, 0.4264], ["C", 0.0, 0.3333, 0.4264], ["Si", 0.1667, 0.6667, 0.3894], ["Si", 0.3333, 0.0, 0.3894], ["Si", 0.1667, 0.1667, 0.3894], ["Si", 0.3333, 0.5, 0.3894], ["Si", 0.5, 0.8333, 0.3894], ["Si", 0.5, 0.3333, 0.3894], ["Si", 0.6667, 0.6667, 0.3894], ["Si", 0.8333, 0.0, 0.3894], ["Si", 0.6667, 0.1667, 0.3894], ["Si", 0.8333, 0.5, 0.3894], ["Si", 0.0, 0.8333, 0.3894], ["Si", 0.0, 0.3333, 0.3894], ["C", 1.0, 0.5, 0.3771], ["C", 0.1667, 0.8333, 0.3771], ["C", 0.0, 0.0, 0.3771], ["C", 0.1667, 0.3333, 0.3771], ["C", 0.3333, 0.6667, 0.3771], ["C", 0.3333, 0.1667, 0.3771], ["C", 0.5, 0.5, 0.3771], ["C", 0.6667, 0.8333, 0.3771], ["C", 0.5, 1.0, 0.3771], ["C", 0.6667, 0.3333, 0.3771], ["C", 0.8333, 0.6667, 0.3771], ["C", 0.8333, 0.1667, 0.3771], ["Si", 1.0, 0.5, 0.34], ["Si", 0.1667, 0.8333, 0.34], ["Si", 0.0, 0.0, 0.34], ["Si", 0.1667, 0.3333, 0.34], ["Si", 0.3333, 0.6667, 0.34], ["Si", 0.3333, 0.1667, 0.34], ["Si", 0.5, 0.5, 0.34], ["Si", 0.6667, 0.8333, 0.34], ["Si", 0.5, 1.0, 0.34], ["Si", 0.6667, 0.3333, 0.34], ["Si", 0.8333, 0.6667, 0.34], ["Si", 0.8333, 0.1667, 0.34], ["C", 0.1667, 0.6667, 0.3276], ["C", 0.3333, 0.0, 0.3276], ["C", 0.1667, 0.1667, 0.3276], ["C", 0.3333, 0.5, 0.3276], ["C", 0.5, 0.8333, 0.3276], ["C", 0.5, 0.3333, 0.3276], ["C", 0.6667, 0.6667, 0.3276], ["C", 0.8333, 0.0, 0.3276], ["C", 0.6667, 0.1667, 0.3276], ["C", 0.8333, 0.5, 0.3276], ["C", 0.0, 0.8333, 0.3276], ["C", 0.0, 0.3333, 0.3276], ["H", 0.1667, 0.6667, 0.3066], ["H", 0.3333, 0.0, 0.3066], ["H", 0.1667, 0.1667, 0.3066], ["H", 0.3333, 0.5, 0.3066], ["H", 0.5, 0.8333, 0.3066], ["H", 0.5, 0.3333, 0.3066], ["H", 0.6667, 0.6667, 0.3066], ["H", 0.8333, 0.0, 0.3066], ["H", 0.6667, 0.1667, 0.3066], ["H", 0.8333, 0.5, 0.3066], ["H", 0.0, 0.8333, 0.3066], ["H", 0.0, 0.3333, 0.3066], ["Si", 0.0001, 0.5016, 0.0087], ["Si", 0.1643, 0.8368, 0.9997], ["Si", 0.999, 0.0001, 0.9994], ["Si", 0.1668, 0.3334, 0.9981], ["Si", 0.3309, 0.6624, 0.0002], ["Si", 0.3427, 0.1664, 0.9986], ["Si", 0.4996, 0.4986, 0.9997], ["Si", 0.6639, 0.8297, 0.9994], ["Si", 0.4939, 0.9912, 0.9986], ["Si", 0.6701, 0.3364, 0.9999], ["Si", 0.8358, 0.6725, 0.9996], ["Si", 0.8258, 0.1618, 0.9987], ["C", 0.1674, 0.6691, 0.0126], ["C", 0.3329, 0.9978, 0.0123], ["C", 0.1702, 0.1678, 0.0107], ["C", 0.3317, 0.4972, 0.0121], ["C", 0.4977, 0.8293, 0.0124], ["C", 0.5034, 0.335, 0.0122], ["C", 0.6667, 0.6654, 0.0123], ["C", 0.8312, 0.9995, 0.0118], ["C", 0.6623, 0.1645, 0.0113], ["C", 0.834, 0.5035, 0.013], ["C", 0.9994, 0.8349, 0.0127], ["C", 0.9974, 0.3311, 0.0116], ["Si", 0.1678, 0.6683, 0.0502], ["Si", 0.3332, 0.0, 0.0489], ["Si", 0.1683, 0.1671, 0.0483], ["Si", 0.3337, 0.4991, 0.049], ["Si", 0.5, 0.8326, 0.049], ["Si", 0.5002, 0.3331, 0.049], ["Si", 0.6668, 0.6669, 0.0491], ["Si", 0.8321, 0.9993, 0.0488], ["Si", 0.6646, 0.1651, 0.0487], ["Si", 0.8325, 0.5008, 0.0504], ["Si", 0.9998, 0.8342, 0.0493], ["Si", 0.9995, 0.3318, 0.0498], ["C", 0.1667, 0.5, 0.0616], ["C", 0.3333, 0.8333, 0.0616], ["C", 0.1667, 1.0, 0.0616], ["C", 0.3333, 0.3333, 0.0616], ["C", 0.5, 0.6667, 0.0616], ["C", 0.5, 0.1667, 0.0616], ["C", 0.6667, 0.5, 0.0616], ["C", 0.8333, 0.8333, 0.0616], ["C", 0.6667, 1.0, 0.0616], ["C", 0.8333, 0.3333, 0.0616], ["C", 0.0, 0.6667, 0.0616], ["C", 0.0, 0.1667, 0.0616], ["Si", 0.1667, 0.5, 0.0988], ["Si", 0.3333, 0.8333, 0.0988], ["Si", 0.1667, 1.0, 0.0988], ["Si", 0.3333, 0.3333, 0.0988], ["Si", 0.5, 0.6667, 0.0988], ["Si", 0.5, 0.1667, 0.0988], ["Si", 0.6667, 0.5, 0.0988], ["Si", 0.8333, 0.8333, 0.0988], ["Si", 0.6667, 1.0, 0.0988], ["Si", 0.8333, 0.3333, 0.0988], ["Si", 0.0, 0.6667, 0.0988], ["Si", 0.0, 0.1667, 0.0988], ["C", 0.1667, 0.6667, 0.1111], ["C", 0.3333, 0.0, 0.1111], ["C", 0.1667, 0.1667, 0.1111], ["C", 0.3333, 0.5, 0.1111], ["C", 0.5, 0.8333, 0.1111], ["C", 0.5, 0.3333, 0.1111], ["C", 0.6667, 0.6667, 0.1111], ["C", 0.8333, 0.0, 0.1111], ["C", 0.6667, 0.1667, 0.1111], ["C", 0.8333, 0.5, 0.1111], ["C", 0.0, 0.8333, 0.1111], ["C", 0.0, 0.3333, 0.1111], ["Si", 0.1667, 0.6667, 0.1482], ["Si", 0.3333, 0.0, 0.1482], ["Si", 0.1667, 0.1667, 0.1482], ["Si", 0.3333, 0.5, 0.1482], ["Si", 0.5, 0.8333, 0.1482], ["Si", 0.5, 0.3333, 0.1482], ["Si", 0.6667, 0.6667, 0.1482], ["Si", 0.8333, 0.0, 0.1482], ["Si", 0.6667, 0.1667, 0.1482], ["Si", 0.8333, 0.5, 0.1482], ["Si", 0.0, 0.8333, 0.1482], ["Si", 0.0, 0.3333, 0.1482], ["C", 1.0, 0.5, 0.1604], ["C", 0.1667, 0.8333, 0.1604], ["C", 0.0, 0.0, 0.1604], ["C", 0.1667, 0.3333, 0.1604], ["C", 0.3333, 0.6667, 0.1604], ["C", 0.3333, 0.1667, 0.1604], ["C", 0.5, 0.5, 0.1604], ["C", 0.6667, 0.8333, 0.1604], ["C", 0.5, 1.0, 0.1604], ["C", 0.6667, 0.3333, 0.1604], ["C", 0.8333, 0.6667, 0.1604], ["C", 0.8333, 0.1667, 0.1604], ["Si", 1.0, 0.5, 0.1975], ["Si", 0.1667, 0.8333, 0.1975], ["Si", 0.0, 0.0, 0.1975], ["Si", 0.1667, 0.3333, 0.1975], ["Si", 0.3333, 0.6667, 0.1975], ["Si", 0.3333, 0.1667, 0.1975], ["Si", 0.5, 0.5, 0.1975], ["Si", 0.6667, 0.8333, 0.1975], ["Si", 0.5, 1.0, 0.1975], ["Si", 0.6667, 0.3333, 0.1975], ["Si", 0.8333, 0.6667, 0.1975], ["Si", 0.8333, 0.1667, 0.1975], ["C", 0.1667, 0.6667, 0.2099], ["C", 0.3333, 0.0, 0.2099], ["C", 0.1667, 0.1667, 0.2099], ["C", 0.3333, 0.5, 0.2099], ["C", 0.5, 0.8333, 0.2099], ["C", 0.5, 0.3333, 0.2099], ["C", 0.6667, 0.6667, 0.2099], ["C", 0.8333, 0.0, 0.2099], ["C", 0.6667, 0.1667, 0.2099], ["C", 0.8333, 0.5, 0.2099], ["C", 0.0, 0.8333, 0.2099], ["C", 0.0, 0.3333, 0.2099], ["H", 0.1667, 0.6667, 0.2309], ["H", 0.3333, 0.0, 0.2309], ["H", 0.1667, 0.1667, 0.2309], ["H", 0.3333, 0.5, 0.2309], ["H", 0.5, 0.8333, 0.2309], ["H", 0.5, 0.3333, 0.2309], ["H", 0.6667, 0.6667, 0.2309], ["H", 0.8333, 0.0, 0.2309], ["H", 0.6667, 0.1667, 0.2309], ["H", 0.8333, 0.5, 0.2309], ["H", 0.0, 0.8333, 0.2309], ["H", 0.0, 0.3333, 0.2309], ["Sr", 0.7251, 0.2654, 0.8167], ["O", 0.8779, 0.1548, 0.7333], ["O", 0.8506, 0.6812, 0.8567], ["Sr", 0.0357, 0.8919, 0.6024], ["Mg", 0.7607, 0.2465, 0.7224], ["Sr", 0.7093, 0.9068, 0.5881], ["O", 0.0653, 0.1014, 0.7791], ["Sr", 0.3438, 0.9418, 0.8116], ["Sr", 0.4737, 0.7951, 0.8704], ["O", 0.3279, 0.1478, 0.5703], ["O", 0.8864, 0.3627, 0.8505], ["O", 0.8892, 0.0184, 0.682], ["O", 0.1154, 0.9507, 0.6885], ["Sr", 0.8003, 0.9048, 0.7267], ["Mg", 0.0095, 0.2507, 0.7625], ["O", 0.4341, 0.1959, 0.8007], ["O", 0.2064, 0.9325, 0.7441], ["O", 0.2676, 0.0246, 0.6338], ["O", 0.9897, 0.0157, 0.5689], ["Mg", 0.6712, 0.5135, 0.9501], ["O", 0.1506, 0.3343, 0.9664], ["O", 0.316, 0.6491, 0.9684], ["O", 0.8139, 0.7097, 0.7001], ["O", 0.3016, 0.7458, 0.7814], ["Sr", 0.0099, 0.5568, 0.7685], ["O", 0.551, 0.015, 0.8444], ["O", 0.8917, 0.3341, 0.6896], ["Mg", 0.1547, 0.6396, 0.5846], ["O", 0.5433, 0.0091, 0.5682], ["Mg", 0.0008, 0.789, 0.9432], ["Sr", 0.5796, 0.3078, 0.7622], ["O", 0.9925, 0.1034, 0.8439], ["O", 0.1082, 0.3033, 0.6244], ["O", 0.0751, 0.8657, 0.8084], ["O", 0.7906, 0.4434, 0.7337], ["O", 0.6529, 0.8165, 0.9676], ["Mg", 0.9719, 0.9933, 0.8124], ["O", 0.8147, 0.2363, 0.9122], ["Sr", 0.3616, 0.5613, 0.7718], ["O", 0.7328, 0.8635, 0.8803], ["Sr", 0.7735, 0.4877, 0.6787], ["O", 0.8382, 0.67, 0.9676], ["Sr", 0.7953, 0.1248, 0.8705], ["Mg", 0.0191, 0.1853, 0.5918], ["Mg", 0.9145, 0.8495, 0.6717], ["O", 0.8396, 0.1643, 0.571], ["O", 0.0345, 0.9499, 0.9182], ["Mg", 0.9762, 0.2066, 0.6994], ["O", 0.3709, 0.1704, 0.9673], ["Sr", 0.8164, 0.9808, 0.9374], ["O", 0.553, 0.1103, 0.7308], ["O", 0.4998, 0.3337, 0.6847], ["O", 0.3064, 0.3941, 0.8052], ["O", 0.1405, 0.453, 0.7452], ["Mg", 0.8954, 0.69, 0.8204], ["Sr", 0.1761, 0.8059, 0.6594], ["Sr", 0.4047, 0.4588, 0.7096], ["Sr", 0.9816, 0.4035, 0.9458], ["Sr", 0.5013, 0.4178, 0.8293], ["O", 0.8322, 0.698, 0.571], ["Sr", 0.1933, 0.1676, 0.9427], ["O", 0.1703, 0.3646, 0.689], ["O", 0.6624, 0.5223, 0.9126], ["Sr", 0.0373, 0.4489, 0.6441], ["O", 0.9943, 0.994, 0.9679], ["O", 0.6081, 0.6462, 0.7489], ["Sr", 0.5146, 0.218, 0.6439], ["O", 0.6569, 0.3267, 0.571], ["O", 0.3411, 0.6752, 0.5702], ["Sr", 0.6078, 0.1714, 0.941], ["Mg", 0.0923, 0.4831, 0.7093], ["O", 0.9024, 0.0058, 0.6189], ["Sr", 0.2925, 0.7908, 0.9371], ["Mg", 0.7148, 0.7526, 0.8475], ["Mg", 0.7596, 0.6071, 0.7325], ["O", 0.9226, 0.7085, 0.6453], ["O", 0.4847, 0.9721, 0.967], ["Mg", 0.2811, 0.2321, 0.7829], ["O", 0.8208, 0.1668, 0.9669], ["O", 0.5199, 0.6047, 0.8579], ["Mg", 0.6014, 0.6449, 0.8958], ["O", 0.7833, 0.3302, 0.6279], ["O", 0.6064, 0.0265, 0.6189], ["Sr", 0.8023, 0.1097, 0.6469], ["O", 0.7838, 0.8045, 0.8112], ["O", 0.1639, 0.8182, 0.5704], ["O", 0.9805, 0.4926, 0.5706], ["O", 0.3678, 0.3093, 0.7474], ["Sr", 0.3413, 0.1287, 0.714], ["O", 0.1563, 0.83, 0.9682], ["O", 0.6995, 0.366, 0.9682], ["Sr", 0.8574, 0.5055, 0.8883], ["Mg", 0.479, 0.3263, 0.5831], ["Sr", 0.3704, 0.9269, 0.6009], ["Mg", 0.4821, 0.6571, 0.951], ["Sr", 0.166, 0.1682, 0.6545], ["O", 0.5026, 0.5028, 0.9675], ["Mg", 0.7398, 0.6888, 0.7797], ["O", 0.7476, 0.5224, 0.7977], ["O", 0.1728, 0.3373, 0.5699], ["Sr", 0.3357, 0.4932, 0.6031], ["Sr", 0.9927, 0.9225, 0.8748], ["Sr", 0.0827, 0.3448, 0.8281], ["Sr", 0.3664, 0.8518, 0.7396], ["Mg", 0.0575, 0.8081, 0.7177], ["O", 0.5042, 0.5072, 0.5691], ["O", 0.9343, 0.3249, 0.7903], ["O", 0.2054, 0.6681, 0.6215], ["O", 0.1447, 0.6869, 0.7056], ["Mg", 0.7038, 0.1974, 0.5928], ["O", 0.5097, 0.3946, 0.6185], ["O", 0.9101, 0.7652, 0.7531], ["Mg", 0.077, 0.9212, 0.7709], ["O", 0.0379, 0.6391, 0.9223], ["O", 0.4734, 0.7085, 0.9146], ["Sr", 0.7774, 0.5295, 0.6059]]}, "definitions": "The barrier for holes is the channel's valence edge less the insulator's, and that for electrons is the insulator's conduction edge less the channel's. By our own rule, the glass's valence edge passes over one filled level for every 20 anions, which in oxides usually puts it 0.2 to 0.7 eV under the highest, and with nitrogen can put it further. Its conduction edge passes over up to as many empty levels that are spread over fewer than ten atoms.", "run_times": ["r²SCAN and HSE06 on the channel's crystal (8 atoms): 8 s on 16 vCPUs (Intel Xeon).", "melt, quench and vibrations of the glass with PET-MAD, 6 runs (110 atoms): 2,054 to 2,183 s each on 4 vCPUs (AMD EPYC).", "r²SCAN relaxation of the glass in the DFT code, 6 runs (110 atoms): 175 to 475 s each on 16 vCPUs (Intel Xeon).", "levels of the glass in the DFT code, once with HSE06 and twice with dielectric-dependent PBE0, 6 runs (110 atoms): 543 to 768 s each on 16 vCPUs (Intel Xeon).", "melt and quench of the insulator on the channel with PET-MAD, 10 runs (284 atoms): 494 to 1,545 s each on 16 vCPUs (AMD EPYC, Intel Xeon).", "r²SCAN relaxation of the stack in the DFT code, 10 runs (380 atoms): 333 to 2,062 s each on 16 vCPUs (Intel Xeon)."]}